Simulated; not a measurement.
{"formula": "C11H11N5O5", "space_group": "P-1", "property": "band gap", "method": {"name": "HSE06, without phonons or spin–orbit coupling, but for the values that name the coupling", "program": "dft", "known_error": ""}, "notes": ["HSE06's band edges were sought on its k-mesh, at points where the ground state's bands lie at or near their edges, and where its own levels pointed to a narrower gap. So a place that symmetry doesn't fix is usually taken from those bands, and is only rough.", "Coordinates of k are in the reciprocal axes of the conventional cell."], "values": {"band_gap_eV": 2.15, "gap_type": "indirect", "valence_top_at": "zone-boundary point k = (0.5, 0, 0)", "conduction_bottom_at": "near k = (0.22, −0.03, 0.1)", "least_direct_gap_eV": 2.19, "least_direct_gap_at": "near k = (0.33, 0, 0.06)", "band_gap_with_spin_orbit_eV": 2.15}, "structure": {"cell": {"a": 7.151, "b": 9.442, "c": 10.103, "alpha": 102.59, "beta": 107.26, "gamma": 109.25}, "sites": [["C", "2i", 0.004, 0.1505, 0.3131], ["C", "2i", 0.1003, 0.4252, 0.1121], ["C", "2i", 0.116, 0.1596, 0.4565], ["C", "2i", 0.1577, 0.3484, 0.0084], ["C", "2i", 0.2, 0.0399, 0.221], ["C", "2i", 0.2496, 0.5004, 0.2578], ["C", "2i", 0.2727, 0.1003, 0.4789], ["C", "2i", 0.3588, 0.343, 0.0519], ["C", "2i", 0.4209, 0.2592, 0.9409], ["C", "2i", 0.4502, 0.4961, 0.3044], ["C", "2i", 0.4968, 0.5847, 0.8], ["H", "2i", 0.0575, 0.5743, 0.9182], ["H", "2i", 0.0476, 0.2928, 0.8931], ["H", "2i", 0.0797, 0.2086, 0.5477], ["H", "2i", 0.1512, 0.9658, 0.0055], ["H", "2i", 0.1997, 0.7586, 0.6348], ["H", "2i", 0.2355, 0.806, 0.8194], ["H", "2i", 0.3394, 0.1672, 0.7268], ["H", "2i", 0.3453, 0.9248, 0.1193], ["H", "2i", 0.34, 0.5874, 0.7676], ["H", "2i", 0.4228, 0.9936, 0.3712], ["H", "2i", 0.4368, 0.4423, 0.5815], ["O", "2i", 0.0274, 0.6081, 0.3199], ["O", "2i", 0.2905, 0.2198, 0.804], ["O", "2i", 0.3133, 0.6391, 0.4971], ["O", "2i", 0.3883, 0.0987, 0.6016], ["O", "2i", 0.4182, 0.7682, 0.0219], ["N", "2i", 0.047, 0.0924, 0.1964], ["N", "2i", 0.1537, 0.7984, 0.7156], ["N", "2i", 0.1925, 0.588, 0.3652], ["N", "2i", 0.2552, 0.9888, 0.1108], ["N", "2i", 0.3067, 0.0374, 0.3559]], "relaxed_in": "r²SCAN+rVV10", "starting_structure": "a measured one from the Crystallography Open Database"}, "ground_state": {"method": "r²SCAN+rVV10", "program": "dft", "energy_above_hull_meV_per_atom": 237, "band_gap_eV": 1.3, "magnetic_order": "none"}, "notes_on_the_results": {"notes": ["At their nearest, the two edges' k-points lie 0.27 Å⁻¹ apart.", "Spin–orbit coupling doesn't change the gap in r²SCAN on this structure, and so is taken not to change HSE06's.", "The remaining notes are on the crystal's structure and ground state.", "Its volume ends 8% smaller than in the measured structure from which it began. The calculation leaves out thermal and zero-point expansion."]}, "run_times": {"this_property": ["HSE06 single point with band energies (64 atoms, 24 k-points, bands at 6 k-points): 67 s on 32 vCPUs (Intel Xeon).", "r²SCAN single point, 2 runs (64 atoms): 8 s (24 k-points) and 33 s (72 k-points) on 16 vCPUs (Intel Xeon).", "r²SCAN single point with band energies, 3 runs (64 atoms, 24 k-points): from 18 s (bands at 86 k-points) to 35 s (bands at 66 k-points) on 16 vCPUs, summing to 83 s.", "r²SCAN+SOC single point with band energies (64 atoms, 24 k-points, with a search for the band edges over many further k-points): 50 s on 16 vCPUs (Intel Xeon).", "Together these used 82 vCPU-minutes.", "Of these, the runs added for a study of the band edges with spin–orbit coupling (methods run: r²SCAN, r²SCAN+SOC) used 46 vCPU-minutes.", "A calculation may also rest on runs that weren't added for it."]}}